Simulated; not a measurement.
{"formula": "VI2·2H2O", "space_group": "P-1", "property": "effective masses", "method": {"name": "r²SCAN+U+rVV10 without spin–orbit coupling or phonons, as the bare bands' conductivity masses, averaged over each edge's carriers at 300 K", "program": "The DFT code and BoltzTraP2 26.3.1"}, "notes": ["A carrier's mass is the harmonic mean over directions.", "The distance to the next band is the least at one k-point, among the states within 0.1 eV of the edge.", "The moments are held in their order, which a real crystal may have lost at 300 K. Another order, even of nearly the same energy, can halve or double a heavy mass.", "Values are capped at 50 mₑ. A heavier mass is only rough, and the interpolation's noise can make it far too light.", "These masses can depend strongly on the U, and with the same U two codes differed by a quarter in one of our tests. Real carriers in such a crystal may hop as small polarons, which are left out.", "The remaining notes are on the crystal's structure and ground state.", "In our tests on oxides, the gap in r²SCAN with a U missed measured ones by 0.5 eV on average, and was about as often too wide as too narrow.", "r²SCAN+U+rVV10 can choose the wrong magnetic order, or give one to a crystal that really has none."], "caution": "Some of these results are doubtful; see the notes after them.", "structure": {"cell": {"a": 4.129, "b": 5.853, "c": 6.612, "alpha": 99.36, "beta": 104.59, "gamma": 93.05}, "sites": [["V", "1a", 0, 0, 0], ["O", "2i", 0.0608, 0.7183, 0.1685], ["H", "2i", 0.1221, 0.4015, 0.8502], ["H", "2i", 0.1687, 0.7521, 0.3206], ["I", "2i", 0.3781, 0.7732, 0.7278]], "relaxed_in": "r²SCAN+U+rVV10 (U = 1 eV on V)", "starting_structure": "a calculated one from the Alexandria database"}, "values": {"electron_mass_mₑ": 2.2, "electron_masses_by_direction_mₑ": {"along a": 0.83, "at 16° from [011]": 8.4, "at 16° from [01−1]": 42}, "electron_density_of_states_mass_mₑ": 5.6, "effective_density_of_conduction_states_at_300_K_per_cm3": 3.4e+20, "distance_to_the_next_conduction_band_of_its_spin_eV": 0.64, "hole_mass_mₑ": 6.2, "hole_masses_by_direction_mₑ": {"at 5° from [10−1]": 3.2, "at 22° from [101]": 5.9, "normal to the ac plane": "over 50"}, "hole_density_of_states_mass_mₑ": 5.5, "effective_density_of_valence_states_at_300_K_per_cm3": 3.2e+20, "distance_to_the_next_valence_band_of_its_spin_eV": 0.21}, "ground_state": {"method": "r²SCAN+U+rVV10", "program": "dft", "energy_above_hull_meV_per_atom": 0, "magnetic_order": "antiferromagnetic", "kind_of_order_is_decided_in_this_method": false}, "notes_on_the_results": {"notes": ["Holes: 3.23 mₑ at 5° from [10−1], 5.90 at 22° from [101] and 200 normal to the ac plane, with a harmonic mean of 6.20. Their density-of-states mass, with all bands and valleys, is 5.45 mₑ. At the edge's own wavevector, the next band of its spin lies 0.33 eV lower. Among the states within 0.1 eV of the edge, that vertical distance falls to about 0.21 eV.", "The magnetic cell is twice as large as the crystal's primitive cell. That folds the bands, so the next band can be the same one, brought from another wavevector.", "The remaining notes are on the crystal's structure and ground state.", "The crystal's relaxation began in space group C2/m with 9 atoms in the primitive cell, and didn't keep that symmetry.", "The magnetic order is undecided, since the lowest states are too close to rank with confidence.", "The pattern of the opposed spins is in doubt, since the order that was lowest in rougher runs seems to lack a change of structure by which the ground state gained. The gap depends on the order: in r²SCAN+U+rVV10 and on the same k-points, another state, with a net moment of 3.0 μB per formula unit, has a gap that is 0.11 eV narrower."], "on_the_method": {"known_error": "We have no test on magnets or on bands as narrow as its holes', whose masses depend strongly on the functional and the U, and whose real carriers often hop as small polarons."}}, "run_times": {"this_property": ["r²SCAN+U+rVV10 single point with band energies, 6 runs (18 atoms, 140 k-points, spin-polarised): from 10 s (bands at 1 k-point) to 69 s (bands at 320 k-points) on 16 vCPUs, summing to 3.6 min.", "BoltzTraP2, band interpolation and Boltzmann transport (18 atoms, 8 bands, 622 irreducible k-points): 9 s on 4 vCPUs (AMD EPYC).", "Together these used 58 vCPU-minutes."]}}